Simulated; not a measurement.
{"material": "PtGe on BeTe(001)", "family": "semiconductors under one contact", "design": {"semiconductor": "BeTe", "face": "(001)", "contact": "PtGe"}, "name": "PtGe on BeTe(001)", "semiconductor": "BeTe", "semiconductor_face": "(001)", "contact": "PtGe", "contact_structure": "MnP type", "contact_space_group": "Pnma", "spin": "none, so any magnetic order is left out", "terminating_element": null, "segregated_element": null, "method": "Periodic cells of alternating semiconductor and contact, each with two interfaces and its own orientation of the contact, which takes the strain. The learned potential PET-MAD chose each cell's endings and arrangement. Our DFT code then relaxed all but the semiconductor's middle in r²SCAN (PAW, 480 eV). A barrier joins r²SCAN's Fermi level to the bulk's HSE06 band edges through the electrostatic potential in that middle, with spin–orbit coupling in the valence edge. It and the interface energy are means of the cell's two interfaces. The interface energy is against the bulk semiconductor and the strained contact, whose strain energy is the learned potential's, at the chemical potentials given, which are in the middle of any range that is left free, and against the pure element for any added atoms. That with no reservoir has each cell at the potentials that favour it least, of those that the two crystals allow. A relaxation has settled once its forces are under 0.12 eV/Å and the next step promises under 0.03 eV, or once they are under 0.35 eV/Å and two steps have gained under 0.03 eV.", "check_against_measurements": {"summary": "The calculated electron barriers were compared with 84 published values, for cleanly laid metals and a few silicides on 16 semiconductors, and their difference between two semiconductors under one contact was 0.42 eV off (root mean square), or 0.38 eV without two partly finished cases. Diamond, SiC, GaN and ZnO were then set aside, as their barriers had been 0.6 to 1.2 eV off in separate checks of changing the contact, and on the other eleven it was 0.30 eV off, against 0.58 eV for predicting none, with barriers that were 0.16 eV too low on average, and nearly 0.4 eV on ZnS, ZnTe and CdTe. The difference between two contacts on one III–V crystal was worse than predicting none, and so was that between two nitrides or other such compounds on Si or Ge. On Ge, counting a later comparison, six of the seven contacts that were calculated under 0.35 eV measure 0.49 to 0.60. The ordered alloys, InAs, GaSb, AlSb, AlP, BP, BAs, BeTe, CdSe, the polar faces of CdS, compound contacts on any of these but Si and Ge, hole barriers, interface energies and the effect of changing the face are unchecked.", "properties": {"electron barrier": {"bar": "missed, with an error in a change of 0.42 eV, against a bar of 0.40 and 1.50 for predicting no change, once two partly finished cases are counted", "least_change_taken_as_resolved": "0.45 eV"}}, "failed": {"a barrier's change between two contacts on one III–V crystal": "an error in a change of 0.22 eV, against a bar of 0.40 and 0.17 for predicting no change", "a barrier's change between two nitrides or other such compounds on Si or Ge": "an error in a change of 0.36 eV, against a bar of 0.40 and 0.26 for predicting no change"}}, "notes": ["with one cell, the barrier is that of the arrangement found, and another search could give a different one", "every interface is clean and at 0 K; the search lets the outer 3 to 4 Å of each crystal mix, which for a reactive metal can take up most or all of the contact, as that may be only 11 Å thick", "the search is short and can miss the lowest arrangement, and the barriers have no image lowering or band bending", "the k-mesh is shifted to leave out the zone's centre, so states at a band's very edge aren't sampled; a negative barrier means that the Fermi level lies in the band, and its size is rough", "VASP supplied the band edges' small steps from the k-mesh to the true extrema, and the spin–orbit shift"], "electron_barrier_eV": 1.75, "hole_barrier_eV": 0.66, "hse06_band_gap_eV": 2.41, "interface_energy_J_per_m2": 1.08, "interface_energy_with_no_reservoir_J_per_m2": 1.49, "values_are": "means over the cells", "cells_without_a_result": 0, "barrier_standard_error_eV": 0.14, "barrier_standard_error_is": "from the difference between a cell's two interfaces", "chemical_potentials_against_the_elements_eV": {"Be": -0.47, "Te": -0.47, "Pt": -0.47, "Ge": -0.47}, "cells": [{"contact_face": "(001)", "contact_strains_percent": [1.6, -2.0], "area_angstrom2": 64.1, "formula": "Be33Ge30Pt36Te32", "electron_barrier_eV": 1.75, "hole_barrier_eV": 0.66, "interface_energy_J_per_m2": 1.08, "rough_electron_barriers_at_the_semiconductors_upper_and_lower_faces_from_the_field_in_its_middle_eV": [1.61, 1.9], "k_mesh": [6, 2, 1], "largest_force_eV_per_angstrom": 0.062, "relaxation_settled": true, "thickest_mixed_layer_angstrom": 0.0, "contact_atoms": 66, "contact_atoms_over_3.6_angstrom_from_the_semiconductors": 44, "structure_from_the_learned_potential": {"lattice_angstrom": [[4.002, 4.002, 0.0], [-8.005, 8.005, 0.0], [-0.374, 0.381, 40.585]], "species": ["Pt", "Pt", "Pt", "Ge", "Ge", "Ge", "Ge", "Ge", "Ge", "Pt", "Pt", "Pt", "Pt", "Pt", "Pt", "Be", "Be", "Te", "Te", "Te", "Te", "Be", "Be", "Be", "Be", "Te", "Te", "Te", "Te", "Be", "Be", "Be", "Be", "Te", "Te", "Te", "Te", "Be", "Be", "Be", "Be", "Te", "Te", "Te", "Te", "Be", "Be", "Be", "Be", "Te", "Te", "Te", "Te", "Be", "Be", "Be", "Be", "Te", "Te", "Te", "Te", "Be", "Be", "Be", "Be", "Te", "Te", "Te", "Te", "Be", "Be", "Be", "Be", "Te", "Te", "Te", "Te", "Be", "Be", "Be", "Pt", "Pt", "Pt", "Pt", "Pt", "Pt", "Ge", "Ge", "Ge", "Ge", "Ge", "Ge", "Pt", "Pt", "Pt", "Pt", "Pt", "Pt", "Ge", "Ge", "Ge", "Ge", "Ge", "Ge", "Pt", "Pt", "Pt", "Pt", "Pt", "Pt", "Ge", "Ge", "Ge", "Ge", "Ge", "Ge", "Pt", "Pt", "Pt", "Pt", "Pt", "Pt", "Ge", "Ge", "Ge", "Ge", "Ge", "Ge", "Pt", "Pt", "Pt"], "cartesian_positions_angstrom": [[-0.29, 2.284, -14.024], [-5.63, 7.619, -13.925], [-2.87, 4.884, -13.865], [1.183, 6.336, -13.175], [-1.487, 8.974, -13.168], [-4.116, 11.739, -13.107], [-4.334, 8.847, -12.014], [-1.732, 5.976, -11.889], [0.657, 2.968, -11.851], [-4.277, 6.367, -11.571], [-1.668, 3.414, -11.161], [-6.781, 8.597, -11.098], [0.552, 5.298, -11.074], [2.938, 2.985, -10.964], [-2.211, 8.268, -10.943], [-1.055, 1.32, -10.435], [-6.201, 6.431, -10.259], [-2.008, 4.332, -8.628], [2.061, 4.048, -8.516], [-6.056, 7.984, -8.457], [-2.017, 7.713, -8.409], [-0.055, 4.039, -7.177], [-3.962, 3.984, -7.139], [-4.008, 7.981, -7.08], [-8.006, 8.028, -7.032], [-0.004, 2.055, -5.686], [0.033, 6.004, -5.673], [-4.019, 5.974, -5.659], [-4.009, 9.991, -5.667], [-6.004, 6.004, -4.245], [2.001, 2.001, -4.245], [2.001, 6.004, -4.245], [-2.001, 6.004, -4.245], [-6.004, 8.005, -2.83], [2.001, 4.002, -2.83], [-2.001, 4.002, -2.83], [-2.001, 8.005, -2.83], [0.0, 8.005, -1.415], [-4.002, 8.005, -1.415], [0.0, 0.0, -1.415], [0.0, 4.002, -1.415], [-4.002, 6.004, 0.0], [-4.002, 10.006, 0.0], [0.0, 2.001, 0.0], [0.0, 6.004, 0.0], [2.001, 6.004, 1.415], [-2.001, 6.004, 1.415], [-2.001, 10.006, 1.415], [2.001, 2.001, 1.415], [-2.001, 4.002, 2.83], [-2.001, 8.005, 2.83], [-6.004, 8.005, 2.83], [2.001, 4.002, 2.83], [0.0, 0.0, 4.245], [0.0, 4.002, 4.245], [-4.002, 4.002, 4.245], [-4.002, 8.005, 4.245], [-0.003, 2.004, 5.662], [-0.001, 6.003, 5.66], [-4.004, 6.0, 5.666], [-4.005, 10.001, 5.662], [-6.004, 10.006, 7.07], [-2.012, 2.043, 7.077], [-2.005, 9.979, 7.081], [-2.0, 5.99, 7.09], [1.971, 4.032, 8.446], [-6.006, 7.988, 8.48], [-1.968, 7.974, 8.524], [-2.016, 4.016, 8.55], [-0.053, 0.062, 9.846], [-3.97, 7.928, 9.882], [0.016, 4.005, 9.929], [-0.013, 8.017, 10.02], [-4.078, 10.018, 11.12], [0.014, 2.014, 11.321], [0.11, 5.944, 11.434], [-4.044, 6.018, 11.43], [-6.12, 6.658, 12.457], [-6.102, 9.646, 12.768], [-1.04, 4.888, 13.371], [-3.988, 9.963, 13.826], [1.295, 4.985, 13.897], [-0.949, 7.226, 13.968], [-0.296, 2.676, 13.985], [-3.148, 5.529, 14.033], [-6.04, 7.966, 14.286], [-2.627, 3.253, 14.797], [3.47, 4.183, 14.837], [-1.74, 9.37, 14.898], [0.605, 3.906, 16.0], [-4.703, 9.216, 16.036], [-2.027, 6.518, 16.056], [-4.593, 6.665, 16.732], [0.731, 1.353, 16.751], [-1.909, 4.015, 17.024], [-2.592, 8.657, 17.394], [2.733, 3.342, 17.36], [0.065, 5.98, 17.427], [-4.094, 4.54, 18.089], [-6.732, 7.209, 18.024], [-1.384, 1.834, 18.091], [-3.857, 7.417, 19.154], [1.497, 2.093, 19.151], [-1.124, 4.815, 19.303], [-1.322, 7.333, 19.91], [-3.95, 9.973, 19.846], [1.402, 4.614, 19.911], [-3.325, 5.328, 20.518], [-5.964, 7.985, 20.471], [-0.615, 2.622, 20.513], [-1.86, 9.45, 21.204], [3.52, 4.065, 21.184], [0.834, 6.771, 21.168], [-2.068, 6.572, 22.303], [-4.71, 9.202, 22.272], [0.632, 3.873, 22.302], [-4.61, 6.676, 22.994], [0.748, 1.33, 22.97], [-1.925, 4.02, 22.957], [-2.616, 8.684, 23.618], [2.769, 3.307, 23.584], [0.072, 6.024, 23.551], [-4.03, 4.565, 24.3], [-6.715, 7.225, 24.313], [-1.408, 1.853, 24.226], [-3.822, 7.416, 25.441], [1.498, 2.109, 25.394], [-1.133, 4.812, 25.387], [-1.274, 7.308, 26.031], [-3.971, 9.974, 26.097], [1.416, 4.636, 26.05]]}, "structure_relaxed_in_r2scan": {"lattice_angstrom": [[4.002, 4.002, 0.0], [-8.005, 8.005, 0.0], [-0.36, 0.35, 40.479]], "species": ["Pt", "Pt", "Pt", "Ge", "Ge", "Ge", "Ge", "Ge", "Ge", "Pt", "Pt", "Pt", "Pt", "Pt", "Pt", "Be", "Be", "Te", "Te", "Te", "Te", "Be", "Be", "Be", "Be", "Te", "Te", "Te", "Te", "Be", "Be", "Be", "Be", "Te", "Te", "Te", "Te", "Be", "Be", "Be", "Be", "Te", "Te", "Te", "Te", "Be", "Be", "Be", "Be", "Te", "Te", "Te", "Te", "Be", "Be", "Be", "Be", "Te", "Te", "Te", "Te", "Be", "Be", "Be", "Be", "Te", "Te", "Te", "Te", "Be", "Be", "Be", "Be", "Te", "Te", "Te", "Te", "Be", "Be", "Be", "Pt", "Pt", "Pt", "Pt", "Pt", "Pt", "Ge", "Ge", "Ge", "Ge", "Ge", "Ge", "Pt", "Pt", "Pt", "Pt", "Pt", "Pt", "Ge", "Ge", "Ge", "Ge", "Ge", "Ge", "Pt", "Pt", "Pt", "Pt", "Pt", "Pt", "Ge", "Ge", "Ge", "Ge", "Ge", "Ge", "Pt", "Pt", "Pt", "Pt", "Pt", "Pt", "Ge", "Ge", "Ge", "Ge", "Ge", "Ge", "Pt", "Pt", "Pt"], "cartesian_positions_angstrom": [[-0.272, 2.312, -13.948], [-5.614, 7.636, -13.86], [-2.896, 4.952, -13.8], [1.179, 6.334, -13.165], [-1.483, 9.001, -13.182], [-4.11, 11.806, -13.056], [-4.359, 8.882, -11.962], [-1.767, 5.962, -11.805], [0.634, 2.888, -11.742], [-4.369, 6.387, -11.492], [-1.699, 3.41, -11.161], [-6.723, 8.518, -11.006], [0.537, 5.271, -11.099], [2.922, 3.014, -10.918], [-2.22, 8.25, -10.997], [-1.076, 1.321, -10.404], [-6.226, 6.333, -10.087], [-1.98, 4.274, -8.612], [2.102, 4.041, -8.451], [-6.054, 7.982, -8.382], [-2.036, 7.856, -8.414], [-0.018, 4.006, -7.185], [-3.967, 3.99, -7.163], [-4.001, 7.996, -7.059], [-8.003, 8.018, -6.987], [-0.001, 2.045, -5.657], [0.015, 6.0, -5.7], [-4.004, 5.974, -5.668], [-4.005, 9.991, -5.628], [-6.004, 6.004, -4.245], [2.001, 2.001, -4.245], [2.001, 6.004, -4.245], [-2.001, 6.004, -4.245], [-6.004, 8.005, -2.83], [2.001, 4.002, -2.83], [-2.001, 4.002, -2.83], [-2.001, 8.005, -2.83], [0.0, 8.005, -1.415], [-4.002, 8.005, -1.415], [0.0, 0.0, -1.415], [0.0, 4.002, -1.415], [-4.002, 6.004, 0.0], [-4.002, 10.006, 0.0], [0.0, 2.001, 0.0], [0.0, 6.004, 0.0], [2.001, 6.004, 1.415], [-2.001, 6.004, 1.415], [-2.001, 10.006, 1.415], [2.001, 2.001, 1.415], [-2.001, 4.002, 2.83], [-2.001, 8.005, 2.83], [-6.004, 8.005, 2.83], [2.001, 4.002, 2.83], [0.0, 0.0, 4.245], [0.0, 4.002, 4.245], [-4.002, 4.002, 4.245], [-4.002, 8.005, 4.245], [0.003, 2.004, 5.668], [-0.005, 6.005, 5.661], [-3.995, 6.003, 5.679], [-3.988, 10.0, 5.668], [-5.986, 10.004, 7.071], [-2.011, 2.03, 7.072], [-1.992, 9.99, 7.098], [-1.989, 5.984, 7.1], [1.989, 4.026, 8.456], [-5.981, 7.999, 8.514], [-1.951, 7.976, 8.535], [-2.01, 4.0, 8.544], [-0.046, 0.076, 9.87], [-3.93, 7.93, 9.926], [0.024, 4.008, 9.915], [0.014, 7.998, 10.04], [-4.024, 10.03, 11.135], [0.062, 2.042, 11.351], [0.114, 5.924, 11.393], [-4.016, 5.997, 11.494], [-6.084, 6.683, 12.493], [-5.988, 9.579, 12.653], [-1.048, 4.907, 13.376], [-3.969, 10.01, 13.862], [1.323, 4.901, 13.872], [-1.027, 7.25, 13.97], [-0.377, 2.722, 13.992], [-3.143, 5.487, 14.094], [-5.996, 8.059, 14.254], [-2.713, 3.166, 14.718], [3.535, 4.221, 14.793], [-1.745, 9.432, 14.88], [0.615, 3.901, 16.008], [-4.694, 9.234, 16.068], [-2.026, 6.554, 16.083], [-4.633, 6.675, 16.718], [0.709, 1.332, 16.738], [-1.99, 4.0, 16.902], [-2.619, 8.649, 17.42], [2.708, 3.318, 17.383], [0.016, 5.93, 17.463], [-4.098, 4.58, 18.099], [-6.73, 7.228, 18.066], [-1.384, 1.867, 18.07], [-3.879, 7.405, 19.161], [1.467, 2.084, 19.159], [-1.186, 4.762, 19.266], [-1.306, 7.328, 19.846], [-3.96, 9.987, 19.819], [1.391, 4.643, 19.831], [-3.307, 5.337, 20.519], [-5.961, 7.991, 20.499], [-0.618, 2.65, 20.508], [-1.879, 9.426, 21.184], [3.476, 4.066, 21.164], [0.79, 6.736, 21.142], [-2.045, 6.584, 22.252], [-4.703, 9.227, 22.242], [0.642, 3.897, 22.242], [-4.628, 6.663, 22.954], [0.72, 1.322, 22.918], [-1.966, 4.006, 22.853], [-2.619, 8.652, 23.59], [2.729, 3.308, 23.564], [0.056, 5.986, 23.54], [-4.014, 4.558, 24.229], [-6.724, 7.236, 24.249], [-1.39, 1.909, 24.162], [-3.832, 7.403, 25.368], [1.495, 2.088, 25.349], [-1.17, 4.774, 25.311], [-1.238, 7.299, 25.945], [-3.956, 9.994, 26.029], [1.455, 4.651, 25.942]]}}], "notes_on_the_results": {"notes": ["the search could add or remove atoms at the chemical potentials given, as if from a reservoir, and the interface energy includes what that gained; had the two crystals been their only source, with pure elements left over, the same cells would give 1.49 J/m², or less if those elements reacted in turn"]}, "run_times": ["structure search with the learned potential PET-MAD (131 atoms): 682 s on 16 vCPUs (AMD EPYC).", "r²SCAN relaxation in our DFT code (131 atoms): 185 s on 16 vCPUs (AMD EPYC).", "r²SCAN single point in our DFT code (131 atoms): 1,150 s on 16 vCPUs (Intel Xeon)."]}